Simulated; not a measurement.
{"formula": "Sc2Pt9Bi", "space_group": "P4/mmm", "property": "optical response and colour of a metal", "method": {"name": "r²SCAN", "program": "dft", "known_error": "In our tests on 21 metals, its reflectance near 633 nm missed the measured one by 4 percentage points in the median, but by 19 to 28 in copper, TiN and AuAl₂, and in an earlier test by 38 in VN."}, "notes": ["The spectrum is that of independent particles, without local fields or spin–orbit coupling. The free electrons' damping isn't calculated, but taken as 0.1 eV. The transitions between bands are smeared by 0.1 eV, and their lifetimes, which would smooth peaks and dips, are left out.", "A reflectance is a flat surface's at normal incidence, and the colour is that of its mirror reflection in daylight. They and ε are means over polarisations. The film is free-standing and has that mean ε, and the sunlight is AM1.5G. The sphere is far smaller than the wavelength, and a value for a range is a mean over photon energy. The dip is the lowest clear local minimum from 390 to 750 nm, and its place is only rough.", "The lowest plasmon is taken as the first energy at which ε₁ rises through zero with an ε₂ under 2, or under 5 if that zero is sharp. The strongest peak of energy loss can lie far higher. Over 8 eV ε₁ often grazes zero, so the plasmon can be many eV wide, and another zero could have counted. Its energy hasn't been tested against measurement."], "values": {"unscreened_plasma_energy_of_free_electrons_eV": 2.63, "least_unscreened_plasma_energy_over_polarisations_eV": 2.27, "polarisation_of_plasmon_and_onset": "across c", "lowest_plasmon_eV": 12.27, "interband_onset_eV": null, "reflectance_percent": {"450 nm": 62, "550 nm": 59, "633 nm": 57, "650 nm": 56}, "permittivity_at_633_nm": {"ε1": 15, "ε2": 32}, "dip_in_reflectance": {"wavelength_nm": 740, "reflectance_percent": 55}, "interband_ε2": {"0.5 eV": 28, "0.75 eV": 41, "1 eV": 45, "1.25 eV": 38, "1.5 eV": 32, "2 eV": 33, "3 eV": 25, "5 eV": 8.7}, "colour_CIELAB": {"L*": 81, "a*": 0, "b*": -2, "C*": 2}, "sunlight_absorbed_by_an_opaque_piece_percent": 41, "daylight_through_a_10_nm_film_percent": 12, "width_of_hyperbolic_range_eV": 0.0, "absorption_of_a_small_sphere_in_water_um2_per_um3": {"400 to 700 nm": 8.2, "700 to 1350 nm": 3.3}, "mean_interband_ε2_from_800_to_2500_nm": 39}, "structure": {"cell": {"a": 4.01, "c": 12.211}, "sites": [["Sc", "2g", 0, 0, 0.3405], ["Pt", "1c", 0.5, 0.5, 0], ["Pt", "2e", 0, 0.5, 0.5], ["Pt", "2h", 0.5, 0.5, 0.3376], ["Pt", "4i", 0, 0.5, 0.1781], ["Bi", "1a", 0, 0, 0]], "relaxed_in": "r²SCAN", "starting_structure": "a calculated one from the Alexandria database"}, "ground_state": {"method": "r²SCAN", "program": "dft", "energy_above_hull_meV_per_atom": 39, "magnetic_order": "none"}, "notes_on_the_results": {"notes": ["The free electrons' plasma energy is 2.63 eV (2.8 across c and 2.3 along c). The plasmon is given for light polarised across c, where the crystal conducts best. That polarisation's ε₁ first rises through zero at 0.36 eV, but with an ε₂ of 39 that is too damped to count as a plasmon. The lowest zero that is sharp, or has little loss, is the plasmon at 12.27 eV.", "Up to 8 eV, the mean ε₂ of the transitions between bands has local peaks of 48 at 0.9 eV and 35 at 2.2 eV. For light polarised across c, the ε₂ of the transitions between bands is already over 1 at 0.3 eV, the lowest energy that is looked at, so no onset is given. A clear window, in which it stays under 1 just above the plasmon, is looked for only where the plasmon lies under 5 eV.", "The absorption of a small sphere of it in water has no strong, clear peak between 0.5 and 5 eV, but rises to 61 μm² per μm³ by 5 eV. The sphere's plasmon needs ε₁ near −3.5 and a small ε₂.", "From 2.30 eV to 2.63 eV, ε₁ is negative for one polarisation and positive for another, and that is the widest of several such stretches. But to count as hyperbolic it has to be larger in size than ε₂ in both, and no such range is 0.05 eV wide. Within that stretch it comes nearest at 2.44 eV, where ε is 9.1 + 32i across c and −2.4 + 30i along c."]}, "run_times": {"this_property": ["r²SCAN single point with independent-particle optics (12 atoms, 324 k-points, 162-point k-mesh for the optics, 216 bands, k·p interpolation between the k-points): 95 s on 4 vCPUs (AMD EPYC)."]}}